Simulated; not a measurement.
{"formula": "CeSeS", "space_group": "Immm", "property": "electric field gradients and quadrupole couplings", "method": {"name": "r²SCAN", "program": "dft", "known_error": "In our tests on 74 crystals, none a known magnet or with a U, 83 quadrupole couplings lay typically 10% from the measured ones, but small ones can be far off, and in four salts with nearly degenerate d orbitals Fe's Mössbauer splittings were mostly 1.6 to 3 times too large."}, "notes": ["The gradients are for atoms at rest. Vzz is the tensor's principal value of largest size. A coupling is the size of eQVzz/h, for the isotope's tabulated quadrupole moment Q (Stone, IAEA, INDC(NDS)-0833, 2021).", "Spin–orbit coupling is left out, which can move the gradients at and beside Ce. In our tests it moved some heavy elements' by next to nothing, and Bi's in Bi₂Se₃ by over half.", "The remaining notes are on the crystal's structure and ground state.", "r²SCAN leaves the 4f electron of trivalent Ce at the Fermi level, which can make an insulator a metal. A partly filled 4f shell has several states in r²SCAN, and a calculation can end in one that is up to 0.1 eV per atom above the lowest.", "r²SCAN can give a metal moments that are too large, or that the real one lacks, and can choose the wrong order."], "caution": "Some of these results are doubtful; see the notes after them.", "structure": {"cell": {"a": 4.155, "b": 5.422, "c": 13.418}, "sites": [["Ce", "4i", 0, 0, 0.3529], ["Se", "4g", 0, 0.251, 0], ["S", "4j", 0.5, 0, 0.2151]], "relaxed_in": "r²SCAN", "starting_structure": "a calculated one from the Alexandria database"}, "values": {"sites": {"Ce": {"Vzz_1e21_V_per_m2": null}, "Se": {"Vzz_1e21_V_per_m2": 41.3, "asymmetry": 0.09}, "S": {"Vzz_1e21_V_per_m2": -1.08, "asymmetry": 0.57, "Vzz_axis": "along a", "isotope": "33S", "quadrupole_coupling_size_MHz": 1.81, "highest_NQR_line_MHz": 0.951}}}, "ground_state": {"method": "r²SCAN", "program": "dft", "energy_above_hull_meV_per_atom": 0, "magnetic_order": "ferromagnetic", "kind_of_order_is_decided_in_this_method": false}, "notes_on_the_results": {"notes": ["In 10²¹ V/m², Vzz comes out as +1.16 (asymmetry 0.61) at Ce. That isn't given as a value, since the f shell may be partly filled, and this calculation can't be relied on for which of its orbitals are filled.", "By Löwdin's projections, S's p orbital along the axis of Vzz holds 1.56 electrons, and the two across it 1.55 each on average. These counts move charge from anions to cations, so they compare only between sites with like neighbours, and to about 0.03 electron. In our tests an imbalance of under 0.2 electron followed the gradient poorly.", "At Se, a coarser mesh of k-points may change the gradient by up to a quarter, or by 0.04 × 10²¹ V/m² where it is small.", "The gradients are those of the magnetic state, whose order, uneven filling of the orbitals or slight distortion can give a site a gradient or an asymmetry that the structure's symmetry forbids. Where it makes a site's atoms differ, the largest is given. Vzz runs from −1.08 to −1.01 at S. An NQR line leaves out the hyperfine field of that order, which would split it.", "The remaining notes are on the crystal's structure and ground state.", "Learned potentials relaxed some other structures of this formula and put them higher, and DFT didn't calculate them, so one may still be lower.", "The magnetic order is undecided, since the lowest states are too close to rank with confidence.", "A distortion to a lower symmetry shifts atoms by up to 0.01 Å, which is averaged out in the structure that is given."]}, "run_times": {"this_property": ["r²SCAN single point with electric field gradients, with its SCF unconverged, 4 runs (24 atoms, spin-polarised): from 12 min (144 k-points) to 57 min (360 k-points) on 16 vCPUs, summing to 2.0 h.", "r²SCAN single point with electric field gradients, 2 runs (24 atoms, spin-polarised): 38 min (144 k-points) and 84 min (360 k-points) on 32 vCPUs (Intel Xeon).", "r²SCAN single point, with its SCF unconverged (24 atoms, 144 k-points, spin-polarised): 18 min on 16 vCPUs (Intel Xeon).", "r²SCAN single point (24 atoms, 144 k-points, spin-polarised): 25 min on 32 vCPUs (Intel Xeon).", "Together these used 115 vCPU-hours."]}}